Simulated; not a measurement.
{"formula": "Ge3N4", "space_group": "P31c", "property": "lattice thermal conductivity", "of": {"temperature_K": 600}, "method": {"name": "the phonons' Boltzmann equation with three-phonon, four-phonon and isotope scattering, and wave-like tunnelling between branches, on forces from r²SCAN", "program": "The DFT code, phono3py 4.13 and FourPhonon 1.3, with our own scripts for the force constants", "known_error": "In our test of r²SCAN near 300 K on 44 crystals that are bonded in three dimensions, it lay typically 13% above single crystals' measured values and 50% above polycrystals', and one in ten was off by a factor of 2."}, "notes": ["The conductivity is a mean over directions, for the perfect lattice as it is at 0 K, whether or not that survives to this temperature.", "The force constants were fitted to the forces in 50 randomly displaced supercells, with Born charges found by perturbation theory with r²SCAN.", "The strongest bonds set the cubic forces' share, which says little of a loosely held atom.", "The carriers' medians are weighted by the heat that each mode carries, and that of the free path needn't be the product of the other two. These medians follow whichever modes still carry the heat, so more scattering can raise them.", "Branches are counted from the lowest at each wavevector.", "The phonons' mesh has 225 wavevectors, and a listed mode's share of the heat is that of all its equivalent wavevectors together. The modes nearest Γ also stand for the longer waves that the mesh misses, so their shares, and those of the lowest frequencies, depend on the mesh.", "Tunnelling between branches is in the conductivity, and is left out of the shares of the heat and of the medians.", "The grains' walls are taken to scatter every phonon. The values by axis within one grain have the bulk crystal's tunnelling.", "An element's sites are numbered in the order in which the structure lists them.", "Wavevectors q are in the reciprocal axes of the conventional cell.", "The remaining notes are on the crystal's structure and ground state.", "The gap in r²SCAN is typically 20 to 30% too narrow, by our tests."], "structure": {"cell": {"a": 8.215, "c": 5.94}, "sites": [["Ge", "6c", 0.0823, 0.5115, 0], ["Ge", "6c", 0.0859, 0.8326, 0.2963], ["N", "2a", 0, 0, 0.2972], ["N", "2b", "1/3", "2/3", 0.9391], ["N", "6c", 0.0032, 0.6835, 0.0428], ["N", "6c", 0.0447, 0.3884, 0.2722]], "relaxed_in": "r²SCAN", "starting_structure": "a calculated one from the Materials Project"}, "values": {"conductivity_W_per_m_K": 20, "conductivity_by_axis_W_per_m_K": {"a": 17, "b": 17, "c": 27}, "isotopically_pure_conductivity_W_per_m_K": 21, "conductivity_in_100_nm_grains_W_per_m_K": 9.6, "conductivity_by_axis_within_one_100_nm_grain_W_per_m_K": {"a": 7.2, "b": 7.2, "c": 14}, "frequency_below_which_heat_is_carried_in_100_nm_grains_cm-1": {"50%": 113, "90%": 280}, "percent_of_heat_by_the_lowest_three_branches_in_100_nm_grains": 54, "lattice_thermal_diffusivity_mm2_per_s": 6.9, "isochoric_heat_capacity_MJ_per_m3_K": 2.92, "heat_carriers": {"median_free_path_nm": 130, "median_speed_km_per_s": 3.9, "median_lifetime_ps": 27, "percent_of_heat_capacity_that_carries_half_the_heat": 0.6}, "frequency_below_which_heat_is_carried_cm-1": {"50%": 76, "90%": 209}, "percent_of_heat_by_frequency_cm-1": {"0 to 50": 25, "50 to 100": 43, "100 to 150": 16, "150 to 200": 6, "200 to 250": 4, "250 to 300": 3, "over 300": 4}, "percent_of_heat_by_branch": {"1": 28, "2": 28, "3": 19, "4": 2, "5": 3, "6": 3, "7 to 84": 17}, "modes_that_carry_the_most_heat": [{"branch": 3, "at": "q = (1/5, 0, 1/9)", "equivalent_wavevectors": 12, "frequency_cm-1": 84, "speed_km_per_s": 7.0, "lifetime_ps": 24, "percent_of_heat": 6.3}, {"branch": 1, "at": "q = (1/5, 0, 1/9)", "equivalent_wavevectors": 12, "frequency_cm-1": 46, "speed_km_per_s": 4.0, "lifetime_ps": 72, "percent_of_heat": 6.1}, {"branch": 2, "at": "q = (1/5, 0, 0)", "equivalent_wavevectors": 6, "frequency_cm-1": 41, "speed_km_per_s": 4.2, "lifetime_ps": 99, "percent_of_heat": 5.8}, {"branch": 3, "at": "q = (1/5, 0, 0)", "equivalent_wavevectors": 6, "frequency_cm-1": 72, "speed_km_per_s": 7.2, "lifetime_ps": 33, "percent_of_heat": 5.6}, {"branch": 2, "at": "q = (1/5, 0, 1/9)", "equivalent_wavevectors": 12, "frequency_cm-1": 51, "speed_km_per_s": 4.4, "lifetime_ps": 54, "percent_of_heat": 5.5}, {"branch": 1, "at": "q = (1/5, 0, 0)", "equivalent_wavevectors": 6, "frequency_cm-1": 37, "speed_km_per_s": 3.8, "lifetime_ps": 110, "percent_of_heat": 5.0}, {"branch": 2, "at": "q = (0, 0, 1/9)", "equivalent_wavevectors": 2, "frequency_cm-1": 26, "speed_km_per_s": 4.1, "lifetime_ps": 230, "percent_of_heat": 2.7}, {"branch": 1, "at": "q = (0, 0, 1/9)", "equivalent_wavevectors": 2, "frequency_cm-1": 26, "speed_km_per_s": 4.1, "lifetime_ps": 230, "percent_of_heat": 2.7}], "heat_capacity_weighted_anharmonic_linewidth_percent_of_frequency": 0.54, "cubic_forces_at_classical_thermal_displacements_percent_of_harmonic": 18, "four_phonon_percent_of_heat_carrying_phonons_scattering": 7, "tunnelling_percent_of_conductivity": 3}, "ground_state": {"method": "r²SCAN", "program": "dft", "energy_above_hull_meV_per_atom": 0, "magnetic_order": "none"}, "notes_on_the_results": {"notes": ["The conductivity would be 9% higher without four-phonon scattering, and 1% lower in the relaxation-time approximation.", "Our own correction for the longest sound waves, which phono3py's mesh samples poorly, gives 16% of the conductivity.", "Tunnelling isn't calculated again for the mean values without four-phonon scattering, with one isotope of each element and in grains, but is held at 0.55 W/(m K).", "By the fitted force constants, the lowest optical mode at Γ is 118 cm⁻¹, with 80% of its kinetic energy on Ge (51% on Ge1 and 29% on Ge2) and 20% on N (12% on N3); and the lowest mode of the waves that double the cell, at M, is 78 cm⁻¹, with 80% of its kinetic energy on Ge (45% on Ge2 and 35% on Ge1) and 20% on N.", "A separate calculation of its harmonic spectrum, by frozen waves, found no imaginary mode at its own wavevectors."]}, "run_times": {"this_property": ["Drawing of randomly displaced supercells: 3 s on 4 vCPUs (Intel Xeon).", "r²SCAN single point, 52 runs: from 7 s (112 atoms, 2 k-points) to 41 s (140 atoms, 2×2×2 k-mesh) on 16 vCPUs (AMD EPYC), summing to 17 min.", "r²SCAN single point, 2 runs (84 atoms, 2 k-points): 16 to 18 s each on 4 vCPUs (AMD EPYC).", "r²SCAN DFPT permittivity and Born charges with their ground state (28 atoms, 80 k-points, further k-points of its own for the field's response): 53 s on 16 vCPUs (AMD EPYC).", "phono3py and FourPhonon, phonon Boltzmann transport with three-phonon scattering and randomly sampled four-phonon processes, after a fit of force constants to given forces (28 atoms, 225 three-phonon q-points): 5.8 min on 16 vCPUs (AMD EPYC).", "Together these used 6.2 vCPU-hours."]}}